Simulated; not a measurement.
{"formula": "KAuS5", "space_group": "Ibam", "property": "band gap under pressure", "method": {"name": "r²SCAN, from cells of slightly less and more volume with the shape and atoms relaxed, at 0 K", "program": "dft", "known_error": "In our tests of r²SCAN on nine mostly stiff crystals without moments, the gap's dE/d ln V was on average 1.0 eV from the measured one and its dE/dP 7 meV per GPa, though a soft crystal's error per GPa can be many times that."}, "notes": ["The slopes leave out spin–orbit coupling, which can change them.", "The remaining notes are on the crystal's structure and ground state.", "The gap in r²SCAN is typically 20 to 30% too narrow, by our tests."], "caution": "Some of these results are doubtful; see the notes after them.", "values": {"gap_slope_with_pressure_meV_per_GPa": -33.8, "gap_slope_with_log_volume_eV": 0.49, "least_direct_gap_slope_with_log_volume_eV": 0.92, "hydrostatic_bulk_modulus_GPa": 14.5}, "structure": {"cell": {"a": 8.463, "b": 10.869, "c": 15.601}, "sites": [["K", "4a", 0, 0, 0.25], ["K", "4d", 0.5, 0, 0], ["Au", "8g", 0, 0.3633, 0.25], ["S", "8j", 0.0669, 0.161, 0], ["S", "16k", 0.2006, 0.3608, 0.1493], ["S", "16k", 0.2086, 0.1795, 0.1072]], "relaxed_in": "r²SCAN", "starting_structure": "a measured one from the Crystallography Open Database"}, "ground_state": {"method": "r²SCAN", "program": "dft", "energy_above_hull_meV_per_atom": 0, "band_gap_eV": 1.98, "band_gap_with_spin_orbit_eV": 1.92, "magnetic_order": "none"}, "notes_on_the_results": {"notes": ["With 2% less and more volume (steps of 0.02 in ln V), and the shape and atoms relaxed, the pressure changes by +0.31 and −0.27 GPa, which is a bulk modulus of 14.5 GPa. Each 1% of volume changes a by 0.68%, b by 0.27% and c by 0.05%.", "The r²SCAN gap changes by −10 meV when squeezed and by +10 meV when stretched, so dE/d ln V is 0.49 eV and dE/dP is −33.8 meV per GPa.", "The least direct gap changes by −17 meV when squeezed and by +19 meV when stretched, so its dE/d ln V is 0.92 eV and its dE/dP is −63.3 meV per GPa.", "A slope of under 1 eV in the volume is within the method's error, so even its sign is unsure."]}, "run_times": {"this_property": ["r²SCAN relaxation in a fixed cell, 6 runs (28 atoms, 72 k-points): from 17 s (1 step) to 41 s (6 steps) on 16 vCPUs (AMD EPYC), summing to 2.8 min.", "r²SCAN single point with band energies, 3 runs (28 atoms, 16 k-points, bands at 22 k-points): 10 to 12 s each on 16 vCPUs (AMD EPYC), summing to 33 s.", "Together these used 53 vCPU-minutes."]}}